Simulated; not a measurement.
{"formula": "HfW2O8", "space_group": "P2_13", "property": "surface energy and band edges", "of": {"face": "(1 1 0)", "termination": "O (out of Hf2W2O5), with O at 0.92 Å, W at 1.42 Å, O at 1.78 Å, O at 1.92 Å, 2 O at 2.38 Å, O at 3.14 Å, Hf2W2O4 (out of Hf2W2O5) at 3.35 Å and O at 4.09 Å beneath it as cut"}, "method": {"name": "r²SCAN on a slab, with HSE06 for the band edges that are marked so", "program": "dft", "known_error": "In our tests on ten faces, ionisation energies were on average 0.4 eV off in HSE06 and 0.8 in r²SCAN, and up to 1.1 and 1.7 too low (MgO), and seven faces' affinities 0.3 and 0.4 eV off on average, and up to 0.9 and 1.2; the surface energy is untested."}, "notes": ["The band edges are the crystal's own, and leave out the face's states in the gap.", "The cut isn't flat, but goes round some atoms.", "The cut breaks 5.0 Hf–O (2.04 to 2.09 Å) and 1.7 W–O (2.39 Å) bonds per nm², for the two new faces together.", "The slab is bare and stoichiometric. A learned potential (PET-OMat) chose its cut and starting positions, from which r²SCAN relaxed it, with its middle held. A reconstruction may have been missed.", "The values leave out spin–orbit coupling.", "The remaining notes are on the crystal's structure and ground state.", "In a wide-gap oxide of Ti, V, Nb, Ta, Mo or W, the gap in r²SCAN is typically 0 to 15% below the measured edge of absorption, by our tests."], "caution": "Some of these results are doubtful; see the notes after them.", "structure": {"cell": {"a": 9.171}, "sites": [["Hf", "4a", 0.2515, 0.2515, 0.2515], ["W", "4a", 0.5913, 0.5913, 0.5913], ["W", "4a", 0.8509, 0.8509, 0.8509], ["O", "4a", 0.4834, 0.4834, 0.4834], ["O", "4a", 0.7418, 0.7418, 0.7418], ["O", "12b", 0.038, 0.8069, 0.8178], ["O", "12b", 0.0446, 0.3028, 0.188]], "relaxed_in": "r²SCAN", "starting_structure": "a calculated one from the Materials Project", "slab": {"atoms": 132, "thickness_A": 19.5, "surface_cell": {"a": 9.17, "b": 12.97, "gamma": 90.0}}}, "values": {"surface_energy_J_per_m2": 0.62, "ionisation_energy_eV": 9.18, "electron_affinity_eV": 4.78, "ionisation_energy_hse06_eV": 9.99, "electron_affinity_hse06_eV": 4.54, "gap_at_face_eV": 3.87, "filled_surface_states_above_valence_top_eV": 0.53, "tensile_surface_stress_averaged_over_directions_N_per_m": 0.3, "outer_atoms_move_out_from_slab_middle_A": {"O": -0.49}}, "ground_state": {"method": "r²SCAN", "program": "dft", "energy_above_hull_meV_per_atom": 40, "magnetic_order": "none"}, "notes_on_the_results": {"notes": ["Relaxing moves O atoms by up to 3.1 Å, so the values are of a face that has rearranged, and may no longer end as it was cut.", "The surface energy isn't converged with thickness: a thinner slab gives 0.71 J/m²."]}, "run_times": {"this_property": ["The learned potential PET-OMat, first guess at the structure, which DFT may not use (44 atoms): 9 s on 4 vCPUs (Intel Xeon).", "The learned potential PET-OMat, screening and relaxations of candidate slabs, 4 runs: from 2.5 min (at most 128 atoms, 1 face) to 9.5 min (at most 200 atoms, 5 faces) on 16 vCPUs, summing to 22 min.", "r²SCAN relaxation in a fixed cell, 6 runs (4 k-points, cell with vacuum): from 90 s (88 atoms, 10 steps) to 4.3 min (132 atoms, 12 steps) on 16 vCPUs (AMD EPYC), summing to 15 min.", "r²SCAN single point, 9 runs (cell with vacuum): from 31 s (88 atoms, 4 k-points) to 2.3 min (132 atoms, 9 k-points) on 16 vCPUs (AMD EPYC), summing to 9.9 min.", "r²SCAN single point, 3 runs (44 atoms): from 40 s (3×3×3 k-mesh) to 1.7 min (20 k-points) on 4 vCPUs (AMD EPYC), summing to 3.7 min.", "r²SCAN single point with band energies, 3 runs (132 atoms, cell with vacuum): from 2.4 min (4 k-points, bands at 6 k-points) to 5.1 min (6 k-points, bands at 12 k-points) on 16 vCPUs (AMD EPYC), summing to 12 min.", "r²SCAN single point with band energies, 2 runs (44 atoms, bands at 1 k-point): 29 s (2×2×2 k-mesh) and 46 s (3×3×3 k-mesh) on 4 vCPUs (AMD EPYC).", "HSE06 single point with band energies (44 atoms, 2×2×2 k-mesh, bands at 1 k-point): 28 s on 16 vCPUs (AMD EPYC).", "HSE06 single point, 2 runs (88 atoms, cell with vacuum): 40 min (2 k-points) and 53 min (4 k-points) on 32 vCPUs.", "Together these used 66 vCPU-hours.", "These runs were for 3 cuts of its faces together."]}}